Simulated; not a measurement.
{"formula": "CsPaPo3", "space_group": "Pm-3m", "property": "effective masses", "method": {"name": "r²SCAN+rVV10 without spin–orbit coupling or phonons, as the bare bands' conductivity masses, averaged over each edge's carriers at 300 K", "program": "The DFT code and BoltzTraP2 26.3.1"}, "notes": ["The distance to the next band is the least at one k-point, among the states within 0.1 eV of the edge.", "Spin–orbit coupling splits a degenerate valence top, and in our tests on nine cubic crystals made the holes' density-of-states mass 1.8 times lighter.", "In reality an actinide's 5f bands are much changed by spin–orbit coupling and by correlation, which are left out, so the figures for any edge that is made of them are only a rough guide.", "The remaining notes are on the crystal's structure and ground state.", "Nearly all the compounds of Po from which the hull is built are copies of like elements' compounds, so a missing competing phase is likelier than usual.", "Few compounds of Pa have been made, so a missing competing phase is likelier than usual.", "Without spin–orbit coupling, the gap in r²SCAN+rVV10 of a compound of Pb, Bi or Po can be far wider than the real one, as it is in PbTe and Bi₂Te₃.", "With spin–orbit coupling a gap in r²SCAN+rVV10 is usually too narrow, so it needn't be nearer the real one than the gap without."], "caution": "Some of these results are doubtful; see the notes after them.", "values": {"electron_mass_mₑ": 12, "electron_density_of_states_mass_mₑ": 31, "effective_density_of_conduction_states_at_300_K_per_cm3": 4.3e+21, "conduction_bottom_at": "R", "distance_to_the_next_conduction_band_eV": 0.0, "hole_mass_mₑ": 0.27, "hole_density_of_states_mass_mₑ": 1.4, "effective_density_of_valence_states_at_300_K_per_cm3": 4e+19, "valence_top_at": "R", "distance_to_the_next_valence_band_eV": 0.0}, "structure": {"cell": {"a": 6.054}, "sites": [["Cs", "1a", 0, 0, 0], ["Pa", "1b", 0.5, 0.5, 0.5], ["Po", "3c", 0, 0.5, 0.5]], "relaxed_in": "r²SCAN+rVV10", "starting_structure": "a guess, made by putting other elements into another crystal's structure, with its cell estimated from like compounds, by learned potentials and a fit to DFT's volumes"}, "ground_state": {"method": "r²SCAN+rVV10", "program": "dft", "energy_above_hull_meV_per_atom": 30, "magnetic_order": "none"}, "notes_on_the_results": {"notes": ["Spin–orbit coupling, which is left out, takes much of HSE06's gap, so the real masses may be far from these, and even several times lighter.", "Three bands meet at the conduction bottom, to within 5 meV.", "Three bands meet at the valence top, to within 5 meV.", "HSE06 puts the conduction bottom at Γ, so the electrons' masses may differ from these.", "With spin–orbit coupling HSE06 leaves little or no gap, so the real crystal may be a semimetal without these band edges.", "A check of the slopes at some points suggests that the interpolation makes the electrons about 8% too heavy.", "The remaining notes are on the crystal's structure and ground state.", "Spin–orbit coupling takes the ground state's density of states at the Fermi level from 0.00 to 0.32 per eV per atom."], "on_the_method": {"known_error": "We have no test on bands as narrow as its electrons', whose masses depend strongly on the functional, and whose real carriers often hop as small polarons."}}, "run_times": {"this_property": ["r²SCAN+rVV10 single point with band energies, 3 runs (5 atoms, 5×5×5 k-mesh): from 16 s (bands at 1 k-point) to 37 s (bands at 83 k-points) on 4 vCPUs (Intel Xeon), summing to 71 s.", "r²SCAN+rVV10 single point with band energies, 4 runs (5 atoms, 5×5×5 k-mesh): from 11 s (bands at 205 k-points) to 16 s (bands at 320 k-points) on 16 vCPUs, summing to 52 s.", "BoltzTraP2, band interpolation and Boltzmann transport (5 atoms, 10 bands, 531 irreducible k-points): 10 s on 4 vCPUs (AMD EPYC).", "Together these used 19 vCPU-minutes."]}}